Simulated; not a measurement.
{"material": "amorphous Ge₂₇As₂₄Se₂₉Te₂₀", "family": "infrared chalcogenide glasses", "design": {"base": "As", "second": "Ge", "second_percent": 27, "third": "Se", "third_percent": 29, "fourth": "Te", "fourth_percent": 20}, "nominal_atomic_percent": {"As": 24.0, "Ge": 27.0, "Se": 29.0, "Te": 20.0}, "method": "A learned potential (a NEP) cooled 6 melts of about 100 atoms (starting temperature 1200 K) at 0.7 K/ps, under 0.3 GPa, and another, PET-MAD, annealed them. r²SCAN+rVV10 then relaxed each glass's atoms and volume at 0 K. The melts were cooled under a load, which was chosen to bring six trial glasses near their measured densities. So fast a quench leaves more disorder than a real glass has, and the composition may really crystallise or unmix. VASP then calculated the cells in r²SCAN+rVV10 at one k-point, without spin. A cell counts as relaxed if no force is over 0.15 eV/Å. A learned potential proposes how the ions follow a strain or a field, and directions in which it slides are pinned. That can leave one cell's modulus a fifth too high. The moduli are Voigt's averages, an upper bound. Neighbours are counted within 0.4 Å of the sum of their covalent radii but not across four-membered rings, and their means are over the atoms. The mean bond length averages each kind of bond's median. The formation energy is from the elements' crystals and molecules, whose runs had their own cutoff and k-meshes, with no correction. The electrons' responses are plain r²SCAN's. The spectrum is of independent electrons on a finer mesh, with the empty bands raised by HSE06's shift. Tauc's line is fitted where α is 100,000 to 400,000 per cm. The index is at 1550 nm, from that spectrum alone. The index leaves out the defects' absorption, below the Tauc gap or under 0.25 eV in r²SCAN. A nearly gapless cell's index can be a fifth from the others'.", "check_against_measurements": {"summary": "Against measurements on chalcogenide films and glasses, this method's mean error, and its root-mean-square error in a change, were: density 3% low and 4% (32 cases, and 1 with no value); Young's modulus 14% low and 20% (32 cases); index 7% high and 11% (18 cases); dielectric constant κ 4% high and 24% (8 cases, and 2 with no value); Tauc gap 22% low and 29% (27 cases). Over amorphous materials of all sorts, they were 1% high and 2% for 50 bond lengths, and 1% high and 13% for 53 coordination numbers. Between like materials the Tauc gap did no better than predicting no change. There were too few cases to judge dielectric constant κ. No formation energy or thermal conductivity was compared.", "properties": {"density": {"bar": "met", "least_change_taken_as_resolved": "10%"}, "Young's modulus": {"bar": "missed, with an error in a change of 20%, against a bar of 13% and 44% for predicting no change", "least_change_taken_as_resolved": "22%"}, "refractive index": {"bar": "missed, with an error in a change of 11%, against a bar of 3.5% and 22% for predicting no change", "least_change_taken_as_resolved": "13%"}, "mean bond length": {"bar": "missed, with an error in a change of 2.7% among films, against a bar of 2% and 22% for predicting no change", "least_change_taken_as_resolved": "4%"}, "mean coordination number": {"bar": "missed, with an error in a change of 13% (15% among films), against a bar of 10% and 69% for predicting no change", "least_change_taken_as_resolved": "17%"}}, "failed": {"Tauc gap, between like materials": "an error in a change of 29%, against a bar of 9% and 24% for predicting no change"}}, "remarks": ["Tauc's line is fitted to the cells' mean r²SCAN spectrum of independent electrons, raised by that much, where α is 100,000 to 400,000 cm⁻¹."], "density_g_per_cm3": {"mean": 4.839, "standard_error": 0.03, "cells": 6}, "youngs_modulus_gpa": {"mean": 23.947, "standard_error": 0.768, "cells": 6}, "refractive_index": {"mean": 3.455, "standard_error": 0.066, "cells": 4}, "static_dielectric_constant": {"mean": 16.193, "standard_error": 0.924, "cells": 4}, "tauc_gap_ev": {"mean": 0.958, "standard_error": 0.045, "cells": 4}, "mean_coordination": {"mean": 2.79, "standard_error": 0.009, "cells": 6}, "mean_bond_length_angstrom": {"mean": 2.501, "standard_error": 0.006, "cells": 6}, "formation_energy_ev_per_atom": {"mean": -0.033, "standard_error": 0.003, "cells": 6}, "reuss_lower_bound_on_youngs_modulus_gpa": 21.644, "neighbours": {"As": {"As": {"number": 1.194, "median_distance_angstrom": 2.5}, "Ge": {"number": 0.861, "median_distance_angstrom": 2.485}, "Se": {"number": 0.465, "median_distance_angstrom": 2.415}, "Te": {"number": 0.5, "median_distance_angstrom": 2.647}}, "Ge": {"As": {"number": 0.765, "median_distance_angstrom": 2.485}, "Ge": {"number": 0.21, "median_distance_angstrom": 2.535}, "Se": {"number": 1.796, "median_distance_angstrom": 2.402}, "Te": {"number": 1.031, "median_distance_angstrom": 2.633}}, "Se": {"As": {"number": 0.385, "median_distance_angstrom": 2.415}, "Ge": {"number": 1.672, "median_distance_angstrom": 2.402}}, "Te": {"As": {"number": 0.6, "median_distance_angstrom": 2.647}, "Ge": {"number": 1.392, "median_distance_angstrom": 2.633}, "Se": {"number": 0.025, "median_distance_angstrom": 2.738}, "Te": {"number": 0.167, "median_distance_angstrom": 2.77}}}, "spectrum": {"note": "Near and below the gap it includes the defect states that so fast a quench leaves.", "photon_energy_ev": [0.5, 1.0, 1.5, 2.0, 2.5, 3.0, 3.5, 4.0], "epsilon_2": [0.0, 0.995, 3.308, 7.056, 9.376, 10.262, 10.957, 11.314]}, "notes_on_the_results": {"remarks": ["HSE06's highest filled and lowest empty levels at Γ, which may be a defect's, lie 1.25, 0.95, 1.11, 0.90 eV apart in the cells. It puts the six levels on each side of the gap 0.39 eV further apart, on average, than r²SCAN does.", "The cells' own indices are 3.344, 3.351, 3.505, 3.614, and those cells' mean density is 4.876 g/cm³."]}, "run_times": ["melt and quench on a learned NEP in LAMMPS, and an anneal on PET-MAD-S 1.6, 6 runs (100 atoms): 725 to 911 s each on 4 vCPUs (Intel Xeon).", "r²SCAN+rVV10 relaxation in VASP, 6 runs (100 atoms): 495 to 1,409 s each on 16 vCPUs (AMD EPYC, Intel Xeon).", "r²SCAN response to a field in VASP, 4 runs (100 atoms): 2,068 to 3,346 s each on 16 vCPUs (AMD EPYC, Intel Xeon).", "r²SCAN+rVV10 force constants in VASP, 4 runs (100 atoms): 543 to 619 s each on 16 vCPUs (AMD EPYC, Intel Xeon).", "r²SCAN+rVV10 elastic constants in VASP, 6 runs (100 atoms): 649 to 1,136 s each on 16 vCPUs (AMD EPYC, Intel Xeon).", "HSE06 levels in VASP, 4 runs (100 atoms): 192 to 287 s each on 16 vCPUs (AMD EPYC).", "r²SCAN optical spectrum in VASP, 4 runs (100 atoms): 485 to 1,400 s each on 16 vCPUs (AMD EPYC, Intel Xeon)."]}